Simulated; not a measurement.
{"formula": "CaMg2Au", "space_group": "Cmcm", "property": "shifts of the vibrations at Γ with pressure", "method": {"name": "harmonic modes at Γ, from force constants by perturbation theory in r²SCAN, in cells with 2% less and more volume, with the shape and atoms relaxed", "program": "The DFT code, with our own scripts for the modes and their slopes", "known_error": "In our only test on a metal, Sb, the slope was nearly twice the measured one, while in 14 insulators without moments, half of 62 measured slopes, all under 10 cm⁻¹ per GPa, were met within 0.4."}, "notes": ["A Grüneisen parameter is −d ln ν/d ln V, and a slope is that times the frequency over the bulk modulus, both at zero pressure and 0 K.", "In our tests, two codes' Grüneisen parameters differed by up to 0.15 for lines above 170 cm⁻¹, and mostly by up to 0.4 for those from 90 to 150, and none under 90 was compared. For a line near 90 cm⁻¹ that pressure softens fast, they were −5.9 and −4.4.", "In our tests on 20 non-magnetic metals in r²SCAN, 1.5 times the k-points along each axis changed the highest line's Grüneisen parameter by 3% or less in 18, and by 10 and 14% in the other two.", "The k-points can move a metal's low modes far: in our tests a denser mesh raised one by half in one metal, and made a large imaginary one real in another.", "The values leave out spin–orbit coupling."], "caution": "Some of these results are doubtful; see the notes after them.", "values": {"highest_mode_slope_cm-1_per_GPa": 6.8, "highest_mode_gruneisen_parameter": 1.25, "least_gruneisen_parameter_of_modes_from_50_cm-1": 0.8, "modes": [{"frequency_cm-1": 57, "symmetry": "Ag", "allowed_in": "Raman", "gruneisen_parameter": 1.1, "slope_cm-1_per_GPa": 1.4, "kinetic_energy_and_motion": "Au 93%"}, {"frequency_cm-1": 71, "symmetry": "B1g", "allowed_in": "Raman", "gruneisen_parameter": 1.3, "slope_cm-1_per_GPa": 2.0, "kinetic_energy_and_motion": "Au 96%"}, {"frequency_cm-1": 82, "symmetry": "B3g", "allowed_in": "Raman", "gruneisen_parameter": 1.3, "slope_cm-1_per_GPa": 2.3, "kinetic_energy_and_motion": "Au 99%"}, {"frequency_cm-1": 104, "symmetry": "B1u", "allowed_in": "infrared", "gruneisen_parameter": 1.1, "slope_cm-1_per_GPa": 2.4, "kinetic_energy_and_motion": "Ca 67%, Au 24%"}, {"frequency_cm-1": 126, "symmetry": "B3g", "allowed_in": "Raman", "gruneisen_parameter": 1.1, "slope_cm-1_per_GPa": 3.0, "kinetic_energy_and_motion": "Ca 94%"}, {"frequency_cm-1": 126, "symmetry": "B2u", "allowed_in": "infrared", "gruneisen_parameter": 1.8, "slope_cm-1_per_GPa": 4.9, "kinetic_energy_and_motion": "Mg 45%, Au 31%, Ca 24%"}, {"frequency_cm-1": 129, "symmetry": "B3u", "allowed_in": "infrared", "gruneisen_parameter": 1.9, "slope_cm-1_per_GPa": 5.2, "kinetic_energy_and_motion": "Ca 57%, Au 28%"}, {"frequency_cm-1": 143, "symmetry": "B1u", "allowed_in": "infrared", "gruneisen_parameter": 0.8, "slope_cm-1_per_GPa": 2.3, "kinetic_energy_and_motion": "Mg 98%"}, {"frequency_cm-1": 150, "symmetry": "B1g", "allowed_in": "Raman", "gruneisen_parameter": 1.9, "slope_cm-1_per_GPa": 6.0, "kinetic_energy_and_motion": "Ca 97%"}, {"frequency_cm-1": 152, "symmetry": "Ag", "allowed_in": "Raman", "gruneisen_parameter": 2.1, "slope_cm-1_per_GPa": 6.8, "kinetic_energy_and_motion": "Ca 65%, Mg 29%"}, {"frequency_cm-1": 177, "symmetry": "Au", "allowed_in": "neither Raman nor infrared", "gruneisen_parameter": 1.48, "slope_cm-1_per_GPa": 5.7, "kinetic_energy_and_motion": "Mg 100%"}, {"frequency_cm-1": 186, "symmetry": "B3g", "allowed_in": "Raman", "gruneisen_parameter": 2.2, "slope_cm-1_per_GPa": 8.9, "kinetic_energy_and_motion": "Mg 95%"}, {"frequency_cm-1": 197, "symmetry": "B2u", "allowed_in": "infrared", "gruneisen_parameter": 1.53, "slope_cm-1_per_GPa": 6.5, "kinetic_energy_and_motion": "Ca 59%, Mg 41%"}, {"frequency_cm-1": 202, "symmetry": "B3u", "allowed_in": "infrared", "gruneisen_parameter": 1.71, "slope_cm-1_per_GPa": 7.5, "kinetic_energy_and_motion": "Mg 68%, Ca 29%"}, {"frequency_cm-1": 209, "symmetry": "Ag", "allowed_in": "Raman", "gruneisen_parameter": 1.87, "slope_cm-1_per_GPa": 8.4, "kinetic_energy_and_motion": "Mg 79%, Ca 21%"}, {"frequency_cm-1": 209, "symmetry": "B1u", "allowed_in": "infrared", "gruneisen_parameter": 1.7, "slope_cm-1_per_GPa": 7.7, "kinetic_energy_and_motion": "Mg 76%, Ca 18%"}, {"frequency_cm-1": 222, "symmetry": "B3g", "allowed_in": "Raman", "gruneisen_parameter": 1.22, "slope_cm-1_per_GPa": 5.9, "kinetic_energy_and_motion": "Mg 99%"}, {"frequency_cm-1": 234, "symmetry": "B2g", "allowed_in": "Raman", "gruneisen_parameter": 0.93, "slope_cm-1_per_GPa": 4.7, "kinetic_energy_and_motion": "Mg 100%"}, {"frequency_cm-1": 238, "symmetry": "B1g", "allowed_in": "Raman", "gruneisen_parameter": 0.91, "slope_cm-1_per_GPa": 4.7, "kinetic_energy_and_motion": "Mg 98%"}, {"frequency_cm-1": 243, "symmetry": "B2u", "allowed_in": "infrared", "gruneisen_parameter": 1.3, "slope_cm-1_per_GPa": 6.8, "kinetic_energy_and_motion": "Mg 97%"}, {"frequency_cm-1": 251, "symmetry": "Ag", "allowed_in": "Raman", "gruneisen_parameter": 1.25, "slope_cm-1_per_GPa": 6.8, "kinetic_energy_and_motion": "Mg 91%"}], "bulk_modulus_GPa": 46, "percent_change_of_axes_for_1_percent_of_volume": {"a": 0.29, "b": 0.39, "c": 0.31}}, "structure": {"cell": {"a": 4.343, "b": 10.653, "c": 8.259}, "sites": [["Ca", "4c", 0, 0.0566, 0.25], ["Mg", "8f", 0, 0.345, 0.0571], ["Au", "4c", 0, 0.7687, 0.25]], "relaxed_in": "r²SCAN", "starting_structure": "a calculated one from the Materials Cloud three-dimensional crystals database, as copied in the data set Massive Atomic Diversity"}, "ground_state": {"method": "r²SCAN", "program": "dft", "energy_above_hull_meV_per_atom": 0, "magnetic_order": "none"}, "notes_on_the_results": {"notes": ["If it's really a metal, free electrons largely hide the infrared lines.", "A separate calculation of its harmonic spectrum, by frozen waves, found no imaginary mode at its own wavevectors."]}, "run_times": {"this_property": ["r²SCAN relaxation in a fixed cell, 8 runs (8 atoms, 480 k-points): from 9 s (1 step) to 21 s (3 steps) on 16 vCPUs (AMD EPYC), summing to 1.8 min.", "r²SCAN DFPT Γ-point phonons with their ground state, 3 runs (8 atoms, 480 k-points): 5.4 to 6.8 min each on 16 vCPUs (AMD EPYC), summing to 18 min.", "Together these used 5.2 vCPU-hours."]}}